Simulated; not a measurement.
{"formula": "BeO", "space_group": "P6_3mc", "property": "sound speeds, the Debye temperature, and rough estimates of the thermal conductivity", "method": {"name": "Christoffel's equation for sound, starting from the crystal as relaxed in rev-vdW-DF2", "program": "VASP 6.6.1", "run_in": "rev-vdW-DF2", "by_quantity": ["Debye temperature, longitudinal speed of sound, transverse speed of sound: rev-vdW-DF2, from the elastic constants"], "in_general": "The elastic constants, from strained cells in the ground state's own method, give the speeds and the Debye temperature. Cahill's model gives the conductivity of a glass, and Slack's formula a rough one for the crystal, with no scattering calculated and the anharmonicity guessed from Poisson's ratio. In our test on 51 measured crystals, with r²SCAN's elastic constants, Slack's was typically off by a factor of 2.6, either way. The ground state's own program gives the stresses. Our own scripts fit the elastic constants to them, and apply the published formulas."}, "structure": {"cell": {"a": 2.705, "c": 4.395}, "sites": [["Be", "2b", "1/3", "2/3", 0], ["O", "2b", "1/3", "2/3", 0.3776]], "relaxed_in": "rev-vdW-DF2", "starting_structure": "a measured one from the Crystallography Open Database"}, "values": {"longitudinal_sound_speed_of_a_polycrystal_in_km/s": 11.91, "shear_sound_speed_of_a_polycrystal_in_km/s": 7.26, "Debye_mean_of_the_sound_speeds_in_km/s": 8.0, "highest_sound_speed_in_any_direction_in_km/s": 12.65, "lowest_sound_speed_in_any_direction_in_km/s": 6.82, "acoustic_impedance_of_a_polycrystal_in_MRayl": 35.5, "Debye_temperature_from_the_elastic_constants_in_K": 1248, "least_lattice_thermal_conductivity_at_300_K_by_Cahill's_model_in_W/(m_K)": 1.94, "lattice_thermal_conductivity_at_300_K_by_Slack's_formula_in_W/(m_K)": 118.4}, "notes_on_the_results": {"notes": ["Sound, from the elastic constants by VASP's rev-vdW-DF2: in a polycrystal 11.91 km/s lengthwise and 7.26 in shear, from a bulk modulus of 214 GPa, a shear modulus of 157 GPa and a density of 2.98 g/cm³. Its acoustic impedance is 35.5 MRayl.", "The three waves' speeds in km/s are 12.11, 7.30 and 6.82 along a; 12.65, 6.82 and 6.82 along c. Over all directions they range from 6.82 to 12.65.", "Debye temperature: 1248 K, from a mean speed of 8.00 km/s, which is over the single crystal's directions and weights the slowest waves most.", "Cahill's model gives 1.94 W/(m K) at 300 K for the conductivity that its lattice would have as a glass, which is roughly the least that it could have.", "Slack's formula gives 120 W/(m K) at 300 K, for 4 atoms in the primitive cell and a Grüneisen parameter of 1.30, which is only guessed from Poisson's ratio, 0.20. No scattering of phonons was calculated."]}, "run_times": {"this_calculation": ["The learned potential PET-OMat, finite-difference Hessian to precondition DFT's relaxation, 4 runs (4 atoms): 9 to 10 s each on 4 vCPUs (AMD EPYC), summing to 38 s.", "VASP, rev-vdW-DF2 relaxation in a fixed cell for the elastic constants, 4 runs (4 atoms, 847 k-points): from 17 s (2 steps) to 52 s (3 steps) on 16 vCPUs (AMD EPYC), summing to 2.3 min.", "Together these used 40 vCPU-minutes."]}}